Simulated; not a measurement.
{"formula": "Al6Ge5", "space_group": "R-3c", "property": "electric field gradients and quadrupole couplings", "method": {"name": "r²SCAN", "program": "dft", "known_error": "In our tests on 74 crystals, 83 quadrupole couplings of various elements lay typically 10% from the measured ones, and within 25% four times in five, though small ones can be far off."}, "notes": ["The gradients are for atoms at rest. Vzz is the tensor's principal value of largest size. A coupling is the size of eQVzz/h, for the isotope's tabulated quadrupole moment Q (Stone, IAEA, INDC(NDS)-0833, 2021). A site's number counts its element's sites in the structure's order."], "caution": "Some of these results are doubtful; see the notes after them.", "values": {"sites": {"Al": {"Vzz_1e21_V_per_m2": -2.28, "asymmetry": 0.64, "Vzz_axis": "towards a neighbouring Ge", "isotope": "27Al", "quadrupole_coupling_size_MHz": 8.09, "highest_NQR_line_MHz": 2.27}, "Ge1": {"Vzz_1e21_V_per_m2": 5.39, "asymmetry": 0.0, "isotope": "73Ge", "quadrupole_coupling_size_MHz": 25.6, "highest_NQR_line_MHz": 4.26}, "Ge2": {"Vzz_1e21_V_per_m2": 3.28, "asymmetry": 0.82, "isotope": "73Ge", "quadrupole_coupling_size_MHz": 15.6, "highest_NQR_line_MHz": 2.44}}}, "structure": {"cell": {"a": 11.455, "c": 11.666}, "sites": [["Al", "36f", 0.0763, 0.2389, 0.4091], ["Ge", "12c", 0, 0, 0.1436], ["Ge", "18e", 0.35, 0, 0.25]], "relaxed_in": "r²SCAN", "starting_structure": "a calculated one from the Materials Project"}, "ground_state": {"method": "r²SCAN", "program": "dft", "energy_above_hull_meV_per_atom": 47, "magnetic_order": "none"}, "notes_on_the_results": {"notes": ["By Löwdin's projections, Al's p orbital along the axis of Vzz holds 0.67 electrons, and the two across it 0.56 each on average. These counts move charge from anions to cations, so they compare only between sites with like neighbours, and to about 0.03 electron. So small an imbalance says little about the gradient.", "Where the asymmetry is near 1, Vzz's sign and axis say little.", "The remaining notes are on the crystal's structure and ground state.", "At its size, the gap in r²SCAN is typically 20 to 40% too narrow, by our tests, and can be under half the real one."]}, "run_times": {"this_property": ["r²SCAN single point with electric field gradients (22 atoms, 100 k-points): 17 s on 4 vCPUs (Intel Xeon).", "r²SCAN single point (22 atoms, 100 k-points): 48 s on 4 vCPUs (Intel Xeon).", "Together these used 4.3 vCPU-minutes."]}}